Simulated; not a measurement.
{"property": "formation energy and charge levels of a defect in a 2D semiconductor or insulator", "host": "monolayer SnS₂ (1T)", "formula": "SnS2", "defect": "O on a site of S", "symbol": "O_S", "series": ["Atoms on a site of S, in monolayer SnS₂, with what is put in changing", "Monolayers with O on the site of an anion, with the host changing"], "method": "Plane-wave PAW DFT in our DFT code, on a free-standing monolayer that repeats only in its plane, with no symmetry and no vibrations. r²SCAN+rVV10 made 74 rough relaxations in a cell of 36 sites at one k-point, from different sites, remade bonds, random moves and net spins, and from the lowest neutral shapes among 120 relaxations in the learned potential PET-MAD and in another. r²SCAN+rVV10 relaxed the lowest few at each charge in the main cell of 108 sites at Γ, and HSE06, which has no dispersion here, relaxed the lowest few of those, and each charge's shape at the next. r²SCAN+rVV10 also tried HSE06's lowest. rev-vdW-DF2 relaxed only r²SCAN+rVV10's lowest, or failing that HSE06's. Each of these three functionals has its own lattice, which is held. Forces were brought under 0.025 eV/Å. The charges from −2 to +2 were tried. The screened hybrid is a single point on HSE06's structure. It is r²SCAN with a share of exact exchange that follows the sheet's calculated screening, from 13% at short range to 100% at long range. Spin–orbit coupling is only in the values that name it, which are single points with any moment along the normal. Each listed charge's lowest state in the main cell was tested by our DFT code's search for lower electronic states. A charged cell is corrected to a lone defect by our own form of the dielectric-slab correction (after Komsa and others, Phys. Rev. X 4, 031044), with r²SCAN+rVV10's static polarisabilities and the far atoms' potentials.", "lab_check_and_known_error": "This kind missed its lab check for levels, sites and ionisation energies, and passed it for the type of doping. The levels were measured by tunnelling in Mo and W dichalcogenides on substrates, while these sheets are free, and are themselves uncertain by 0.1 to 0.35 eV. With spin–orbit shifts added, HSE06's one-electron levels missed 21 measured depths by 0.30 eV on average (14% of the gap, against a mark of 10%), mostly by being shallower, and ordered 87% of clearly different pairs rightly. Its charge transition levels missed 12 by 0.29 eV (15%), the screened hybrid's by 0.27 (14%), and both ordered only 55% rightly. HSE06 had the measured type of doping in 24 of 26 cases, and the site, shape or spin in 10 of 14, some of them measured on thicker crystals, and two hosts' ionisation energies missed by 3% on average. Before doubtful measurements were set aside those were 25 of 29, 10 of 15 and, for three hosts, 6%. No formation energy was checked against a measurement. In r²SCAN+rVV10, and mostly in Mo and W dichalcogenides, a cell about twice as large moved formation energies and levels by 0.02 eV on average (under 1% of the mean energy or gap), though a shallow carrier's can move by 0.2. In that functional VASP repeated 49 formation energies to 0.02 eV on average (0.7% of their mean size), and 99 levels to under 0.01 eV (0.3% of the gap). In 59 cases from across this kind, a search with three times the starts found an HSE06 state that was over 0.1 eV lower (4% of a typical gap) at 10 of 195 charges, by up to 0.85 eV, though at none in a Mo or W dichalcogenide.", "definitions": "A defect counts as named while its guests stay near their sites and no other atom leaves its own by most of a bond. Other defects of the same atoms, such as swaps, weren't searched in full. Charge transition levels are thermodynamic, between the lowest shapes and spins found at each charge, and include the weakly screened energy of charging a sheet in vacuum. Of the band gaps, only the screened hybrid's and G₀W₀'s have that energy too, so a level just beyond another method's edge (a negative depth) can be inside a free sheet's gap. The screened hybrid's depths can be a few tenths of an eV too large, as its gap is mostly wider than G₀W₀'s and lacks spin–orbit coupling. A substrate or a dielectric would narrow the gap, and make donors and acceptors shallower. A carrier spreads over the cell if its mean weight on the outer half of the atoms is over 60% of that on all. A charge that is only such a carrier isn't counted, and a method that doesn't hold a charge has no value for its levels. A defect that is positive at mid-gap acts as a donor, and one that is negative as an acceptor, while a neutral one may still be a deep trap. There two charges are given where a level lies within 0.1 eV, and a neutral defect's spread carrier counts as given up. The screening length is 2π times the in-plane polarisability. One-electron levels are Kohn–Sham eigenvalues above that method's valence band, aligned by the far atoms with no charge correction. They're among the ten bands on either side of the last filled one, less those that spread over the cell. Without spin or spin–orbit coupling each holds two electrons. HSE06's solid reservoirs have r²SCAN+rVV10's cells, which are scaled to its own minimum unless they hold layers, chains or molecules. In a limit that is rich in one of the host's elements, the monolayer sets the other's, and no further compound is considered. A method in which the monolayer is unstable against its elements has no such limits. Heights count from the bent sheet, and nearest atoms are in Å from the defect's middle, with z along the normal. Moments are Hirshfeld's. A small v is a vacancy.", "notes": ["In HSE06 the level to the charge +1 lies well inside the valence band, and isn't listed.", "At the charge -1, r²SCAN+rVV10 didn't hold a further electron at the defect.", "At the charge -2, r²SCAN+rVV10 didn't hold a further electron at the defect.", "In HSE06 and the screened hybrid the charge +2 isn't listed as stable, since it's the lowest only at Fermi levels where the perfect sheet itself traps carriers, or within 0.05 eV of those."], "host_values": {"lattice_constants_Å": {"HSE06": [3.66], "r²SCAN+rVV10": [3.655], "rev-vdW-DF2": [3.683]}, "bonds_in_HSE06_Å": {"Sn–S": [2.56]}, "band_gap_eV": {"HSE06": 2.52, "screened hybrid": 3.58, "r²SCAN+rVV10": 1.95, "rev-vdW-DF2": 1.48, "r²SCAN+rVV10 with spin–orbit coupling": 1.96, "G₀W₀ from r²SCAN, on HSE06's structure": 3.38}, "valence_band_from_the_vacuum_eV": {"HSE06": -7.44, "screened hybrid": -8.03, "r²SCAN+rVV10": -7.11, "rev-vdW-DF2": -6.95, "r²SCAN+rVV10 with spin–orbit coupling": -7.11}, "static_screening_length_in_r²SCAN+rVV10_Å": 46.2, "carriers_trapped_by_the_perfect_sheet": {"about": "In the same cells and methods, the sheet with no defect was searched for a pair of holes or of electrons that traps itself, from joined atoms and broken bonds, and in HSE06 for a single carrier, from a few distortions. A positive depth means that they are lower trapped than in the band, and a negative one that the state is metastable. No barrier to trapping was calculated, and none of this was checked against a measurement.", "states": [{"carriers": "two holes", "structure_in_HSE06": "Of the host's atoms, these have drawn together: S–S from 3.66 to 2.11 Å. Of the host's atoms, these have drawn apart: S–Sn from 2.56 to 3.73 Å and S–Sn from 2.56 to 3.74 Å. The sheet bends by 0.2 Å across the cell.", "transition": "(+2/0)", "above_the_valence_band_eV": {"HSE06": 0.08, "screened hybrid": 0.51, "r²SCAN+rVV10": -0.37}}]}, "formation_energy_eV_per_formula_unit": {"HSE06": -1.36, "r²SCAN+rVV10": -1.38, "rev-vdW-DF2": -1.11}}, "formation_energy_when_neutral_eV": {"from O₂ gas and α-S": {"HSE06": -1.25, "r²SCAN+rVV10": -1.51, "rev-vdW-DF2": -1.48}, "on the two limits": "They are lower bounds, since a guest's own compounds with the host's elements may form first, which can raise them by several eV.", "Sn-rich, with O from O₂ gas": {"HSE06": -1.93, "r²SCAN+rVV10": -2.2, "rev-vdW-DF2": -2.04}, "S-rich, with O from O₂ gas": {"HSE06": -1.25, "r²SCAN+rVV10": -1.51, "rev-vdW-DF2": -1.48}}, "charge_with_the_Fermi_level_at_mid_gap": {"HSE06": "0", "screened hybrid": "0", "r²SCAN+rVV10": "0", "rev-vdW-DF2": "0"}, "charges_stable_within_the_gap": {"HSE06": [0], "screened hybrid": [0]}, "charge_transition_levels": [{"transition": "(+2/0)", "from_the_vacuum_eV": {"HSE06": -7.43, "screened hybrid": -7.59, "r²SCAN+rVV10": -7.55, "rev-vdW-DF2": -7.42, "r²SCAN+rVV10 with spin–orbit coupling": -7.55}, "above_the_valence_band_eV": {"HSE06": 0.01, "screened hybrid": 0.44, "r²SCAN+rVV10": -0.44, "rev-vdW-DF2": -0.48, "r²SCAN+rVV10 with spin–orbit coupling": -0.44}, "below_the_conduction_band_eV": {"HSE06": 2.51, "screened hybrid": 3.15, "r²SCAN+rVV10": 2.39, "rev-vdW-DF2": 1.96, "r²SCAN+rVV10 with spin–orbit coupling": 2.4}, "notes_on_the_results": {"caution": ["In HSE06 and the screened hybrid the perfect sheet's own level for trapped holes is deeper than this one or within 0.2 eV of it, so in this step the defect holds them little better, if at all."]}}], "agreement_of_the_methods": "HSE06, r²SCAN+rVV10 and rev-vdW-DF2 agree on the sign of the formation energy from the elements, and span 0.26 eV, or 17% of the largest. HSE06, screened hybrid, r²SCAN+rVV10 and rev-vdW-DF2 agree on its charge at mid-gap. From the vacuum, the 4 functionals' (+2/0) levels span 0.17 eV, or 7% of HSE06's gap.", "states": [{"charge": 2, "method": "HSE06", "net_spin_μB": 0, "structure": "One O lies 0.72 Å inwards and 0.05 Å sideways from a site of S, with 3 Sn at 2.13 and 2.17 (×2) Å. Of the host's atoms, these have drawn together: S–S from 3.66 to 2.13 Å. Of the host's atoms, these have drawn apart: S–Sn from 2.56 to 3.82 Å (×2). The sheet bends by 0.2 Å across the cell.", "Bader_charges_e": ["O -1.25"], "one_electron_levels_in_the_gap_eV": {"HSE06": [], "r²SCAN+rVV10 with spin–orbit coupling": []}, "charge_correction_eV": 2.35, "nearest_atoms": ["O 0.00 0.00 0.64", "Sn -1.78 1.03 0.09", "Sn 1.75 0.91 -0.27", "Sn 0.08 -1.97 -0.28", "S -0.26 1.38 -2.00", "S -1.33 -0.46 -2.00", "S 2.00 -1.15 -1.68", "S 1.66 2.98 1.21", "S -1.75 -2.92 1.21", "S -1.76 3.09 1.48", "S -3.56 -0.02 1.48", "S 3.51 0.03 1.32", "S 1.73 -3.06 1.31"]}, {"charge": 0, "method": "HSE06", "net_spin_μB": 0, "structure": "One O lies 0.75 Å inwards from a site of S, with 3 Sn at 2.15 Å.", "Bader_charges_e": ["O -1.27"], "one_electron_levels_in_the_gap_eV": {"HSE06": [], "r²SCAN+rVV10 with spin–orbit coupling": []}, "nearest_atoms": ["O 0.00 0.00 0.57", "Sn 0.00 -2.01 -0.19", "Sn 1.74 1.00 -0.19", "Sn -1.74 1.00 -0.19", "S 0.00 2.17 -1.64", "S -1.88 -1.08 -1.64", "S 1.88 -1.08 -1.65", "S -1.77 3.07 1.33", "S 1.77 -3.07 1.33", "S 1.77 3.07 1.33", "S -1.77 -3.07 1.33", "S -3.54 0.00 1.33", "S 3.54 0.00 1.33"]}], "run_times": ["r²SCAN+rVV10 single point in our DFT code (36 atoms): 12 s on 4 vCPUs (AMD EPYC).", "r²SCAN+rVV10 rough relaxations of the search, up to eight in turn, in our DFT code, 17 runs (36 atoms): 15 to 593 s each on 4 vCPUs (AMD EPYC, Intel Xeon).", "relaxations with a learned potential, and not DFT (36 atoms): 9 s on one shared H100.", "relaxations with the learned potential PET-MAD, and not DFT (36 atoms): 52 s on 16 vCPUs (Intel Xeon).", "r²SCAN+rVV10 single point in our DFT code, 4 runs (108 atoms): 35 to 52 s each on 16 vCPUs (AMD EPYC).", "r²SCAN+rVV10 relaxation in our DFT code, 7 runs (108 atoms): 49 to 320 s each on 16 vCPUs (AMD EPYC, Intel Xeon).", "HSE06 single point in our DFT code (108 atoms): 15 s on one H200.", "HSE06 relaxation in our DFT code, 4 runs (108 atoms): 234 to 1,846 s each on 16 vCPUs (AMD EPYC, Intel Xeon).", "HSE06 relaxation in our DFT code, 2 runs (108 atoms): 13 to 24 s each on one H100.", "HSE06 search for a lower electronic state in our DFT code (108 atoms): 4,035 s on 16 vCPUs (Intel Xeon).", "r²SCAN+rVV10 search for a lower electronic state in our DFT code, 2 runs (108 atoms): 87 to 131 s each on 16 vCPUs (AMD EPYC).", "screened hybrid single point in our DFT code (108 atoms): 28 s on one H200.", "screened hybrid single point with a search for a lower electronic state in our DFT code (108 atoms): 1,080 s on 32 vCPUs (Intel Xeon).", "rev-vdW-DF2 single point in our DFT code (108 atoms): 37 s on 16 vCPUs (AMD EPYC).", "rev-vdW-DF2 relaxation with a search for a lower electronic state in our DFT code, 2 runs (108 atoms): 56 to 309 s each on 16 vCPUs (AMD EPYC, Intel Xeon).", "r²SCAN+rVV10 spin–orbit single point in our DFT code (108 atoms): 14 s on one H200.", "r²SCAN+rVV10 spin–orbit single point with a search for a lower electronic state in our DFT code (108 atoms): 82 s on 32 vCPUs (AMD EPYC).", "HSE06 search for a lower electronic state in our DFT code (108 atoms): 43 s on one H200.", "screened hybrid single point with a search for a lower electronic state in our DFT code (108 atoms): 42 s on one H200.", "r²SCAN+rVV10 spin–orbit single point with a search for a lower electronic state in our DFT code (108 atoms): 13 s on one H200."]}